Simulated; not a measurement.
{"formula": "ZnGa", "space_group": "Cmcm", "property": "orbital make-up of the electronic states", "method": {"name": "r²SCAN, with Löwdin's projections of the states", "program": "our DFT code", "known_error": "In our tests on 61 crystals, our DFT code and VASP agreed within 0.05 eV on a centre and 1 point on a share nine times in ten, but another choice of orbitals often changes a share by 10 to 60% of itself, and typically moves a centre by 0.1 eV, or by 0.3 for an early metal's d and 0.7 for a metal's p."}, "notes": ["Our DFT code projects the states on free atoms' orbitals, made orthogonal by Löwdin's method, and our own script averages over energy, so counts and shares are approximate.", "A shell's centre is the mean energy of the middle 80% of its filled states, over all its element's atoms, and its marks are the means around their 10% and 90% points. Its count includes its share of the bonds, so a formally empty shell has one too.", "In our tests against measurement (in arXiv:1505.05245 and arXiv:2007.11150), r²SCAN put the d states of Zn and Cd 1.6 to 3.2 eV too high.", "Energies are from the Fermi level, and states are counted down to −17 eV. A shell may have gaps between its marks, so its centre is a mean and needn't be a level. Weight in a distant band can pull a mark far out, and the centre too.", "Densities of states are of both spins, and are converged to about 5%, except beside narrow peaks and in dips. Those at the Fermi level are averaged over about 0.1 eV, so beside a steep edge they take in its tail.", "The rest of the states lies in shells that aren't named, such as most elements' outer s, or in no orbital, as between the atoms. Most metals' empty p shells aren't projected on, so their neighbours' counts and shares take in part of that weight."], "caution": "The crystal's structure or ground state is in some doubt; see the notes after the results.", "values": {"filled_shells": {"Zn 3d": {"electrons_per_atom": 10.0, "centre_eV": -7.97, "lower_mark_eV": -8.5, "upper_mark_eV": -7.5}, "Ga 4s": {"electrons_per_atom": 1.3, "centre_eV": -6.12, "lower_mark_eV": -10.4, "upper_mark_eV": -1.5}, "Ga 4p": {"electrons_per_atom": 2.3, "centre_eV": -4.25, "lower_mark_eV": -9.2, "upper_mark_eV": -0.8}}, "states_at_the_fermi_level_per_eV_per_atom": 0.27, "mean_states_per_eV_per_atom_in_ranges_from_the_fermi_level": {"−1.5 to 0 eV": 0.29, "−0.3 to 0 eV": 0.26, "0 to 0.3 eV": 0.27, "0 to 1.5 eV": 0.3}, "shares_at_the_fermi_level_percent": {"Ga 4p": 46, "Ga 4s": 17, "Zn 3d": 2, "the rest": 35}, "states_at_the_fermi_level_per_eV_per_atom_of_its_element": {"Zn 3d": 0.009, "Ga 4s": 0.093, "Ga 4p": 0.25}}, "structure": {"cell": {"a": 2.676, "b": 15.657, "c": 3.054}, "sites": [["Zn", "4c", 0, 0.1931, 0.25], ["Ga", "4c", 0, 0.4278, 0.25]], "relaxed_in": "r²SCAN", "starting_structure": "a calculated one from the Alexandria database"}, "ground_state": {"method": "r²SCAN", "program": "our DFT code", "energy_above_hull_meV_per_atom": 50, "magnetic_order": "none"}, "notes_on_the_results": {"notes": ["Within 1.5 eV of the Fermi level the density of states, per eV and atom and averaged over about 0.1 eV, is highest (0.35) at the upper end of that range. Within 1.5 eV of the Fermi level it is lowest (0.26) at −0.10 eV.", "The remaining notes are on the crystal's structure and ground state.", "Learned potentials relaxed some other structures of this formula and put them higher, and DFT didn't calculate them, so one may still be lower."]}, "run_times": {"this_property": ["Our DFT code, r²SCAN single point with density of states (4 atoms, 2,028 k-points, 13,125-point k-mesh for the density of states): 19 s on 16 vCPUs (AMD EPYC)."]}}